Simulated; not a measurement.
{"formula": "NaGe2N3", "space_group": "Cmc2_1", "property": "lattice thermal conductivity", "of": {"temperature_K": 600}, "method": {"name": "the phonons' Boltzmann equation with three-phonon, four-phonon and isotope scattering, and wave-like tunnelling between branches, on forces from r²SCAN", "program": "The DFT code, phono3py 4.13 and FourPhonon 1.3, with our own scripts for the force constants", "known_error": "In our test of r²SCAN near 300 K on 44 crystals that are bonded in three dimensions, it lay typically 13% above single crystals' measured values and 50% above polycrystals', and one in ten was off by a factor of 2."}, "notes": ["The conductivity is a mean over directions, for the perfect lattice as it is at 0 K, whether or not that survives to this temperature.", "The force constants were fitted to the forces in 118 randomly displaced supercells, with Born charges found by perturbation theory with r²SCAN.", "The strongest bonds set the cubic forces' share, which says little of a loosely held atom.", "The carriers' medians are weighted by the heat that each mode carries, and that of the free path needn't be the product of the other two. These medians follow whichever modes still carry the heat, so more scattering can raise them.", "Branches are counted from the lowest at each wavevector.", "The phonons' mesh has 810 wavevectors, and a listed mode's share of the heat is that of all its equivalent wavevectors together. The modes nearest Γ also stand for the longer waves that the mesh misses, so their shares, and those of the lowest frequencies, depend on the mesh.", "Tunnelling between branches is in the conductivity, and is left out of the shares of the heat and of the medians.", "The crystal is taken as perfectly ordered, and any mixing of its elements on one kind of site, as in a solid solution, would usually lower the conductivity, and greatly if their masses differ widely.", "An element's sites are numbered in the order in which the structure lists them.", "Wavevectors q are in the reciprocal axes of the conventional cell.", "The remaining notes are on the crystal's structure and ground state.", "The gap in r²SCAN is typically 20 to 30% too narrow, by our tests."], "structure": {"cell": {"a": 9.873, "b": 5.778, "c": 5.124}, "sites": [["Na", "4a", 0, 0.1623, 0], ["Ge", "8b", 0.1681, 0.3434, 0.4676], ["N", "4a", 0, 0.243, 0.5371], ["N", "8b", 0.2091, 0.3679, 0.1125]], "relaxed_in": "r²SCAN", "starting_structure": "a calculated one from the Materials Project"}, "values": {"conductivity_W_per_m_K": 13, "conductivity_by_axis_W_per_m_K": {"a": 11, "b": 14, "c": 14}, "isotopically_pure_conductivity_W_per_m_K": 13, "conductivity_in_100_nm_grains_W_per_m_K": 7.7, "conductivity_by_axis_within_one_100_nm_grain_W_per_m_K": {"a": 6.4, "b": 8.0, "c": 8.8}, "frequency_below_which_heat_is_carried_in_100_nm_grains_cm-1": {"50%": 108, "90%": 265}, "percent_of_heat_by_the_lowest_three_branches_in_100_nm_grains": 66, "lattice_thermal_diffusivity_mm2_per_s": 4.3, "isochoric_heat_capacity_MJ_per_m3_K": 3.06, "heat_carriers": {"median_free_path_nm": 71, "median_speed_km_per_s": 3.8, "median_lifetime_ps": 17, "percent_of_heat_capacity_that_carries_half_the_heat": 0.67}, "frequency_below_which_heat_is_carried_cm-1": {"50%": 75, "90%": 224}, "percent_of_heat_by_frequency_cm-1": {"0 to 50": 26, "50 to 100": 39, "100 to 150": 16, "150 to 200": 7, "200 to 250": 6, "250 to 300": 3, "over 300": 4}, "percent_of_heat_by_branch": {"1": 30, "2": 32, "3": 17, "4": 2, "5": 1, "6": 1, "7 to 36": 16}, "modes_that_carry_the_most_heat": [{"branch": 2, "at": "q = (0, 0, 1/9)", "equivalent_wavevectors": 2, "frequency_cm-1": 33, "speed_km_per_s": 4.5, "lifetime_ps": 130, "percent_of_heat": 2.8}, {"branch": 2, "at": "q = (0, 1/9, 0)", "equivalent_wavevectors": 2, "frequency_cm-1": 29, "speed_km_per_s": 4.6, "lifetime_ps": 140, "percent_of_heat": 2.7}, {"branch": 1, "at": "q = (1/5, 1/9, 0)", "equivalent_wavevectors": 4, "frequency_cm-1": 38, "speed_km_per_s": 4.2, "lifetime_ps": 77, "percent_of_heat": 2.3}, {"branch": 2, "at": "q = (1/5, 1/9, 0)", "equivalent_wavevectors": 4, "frequency_cm-1": 40, "speed_km_per_s": 4.2, "lifetime_ps": 78, "percent_of_heat": 2.3}, {"branch": 3, "at": "q = (1/5, 0, 0)", "equivalent_wavevectors": 2, "frequency_cm-1": 54, "speed_km_per_s": 7.9, "lifetime_ps": 36, "percent_of_heat": 2.3}, {"branch": 1, "at": "q = (1/5, 0, 1/9)", "equivalent_wavevectors": 4, "frequency_cm-1": 41, "speed_km_per_s": 4.2, "lifetime_ps": 64, "percent_of_heat": 2.0}, {"branch": 1, "at": "q = (1/5, 1/9, 1/9)", "equivalent_wavevectors": 8, "frequency_cm-1": 47, "speed_km_per_s": 4.2, "lifetime_ps": 37, "percent_of_heat": 2.0}, {"branch": 1, "at": "q = (0, 0, 1/9)", "equivalent_wavevectors": 2, "frequency_cm-1": 27, "speed_km_per_s": 3.7, "lifetime_ps": 120, "percent_of_heat": 1.9}], "heat_capacity_weighted_anharmonic_linewidth_percent_of_frequency": 1.7, "cubic_forces_at_classical_thermal_displacements_percent_of_harmonic": 20, "four_phonon_percent_of_heat_carrying_phonons_scattering": 13, "tunnelling_percent_of_conductivity": 4}, "ground_state": {"method": "r²SCAN", "program": "dft", "energy_above_hull_meV_per_atom": 0, "magnetic_order": "none"}, "notes_on_the_results": {"notes": ["The conductivity would be 16% higher without four-phonon scattering, and 1% lower in the relaxation-time approximation.", "Our own correction for the longest sound waves, which phono3py's mesh samples poorly, gives 14% of the conductivity.", "The grains' walls are taken to scatter every phonon. The conductivity in grains includes 0.48 W/(m K) of tunnelling, which was calculated again with the walls' scattering added to the modes' widths. The values by axis within one grain include tunnelling.", "Tunnelling isn't calculated again for the mean values without four-phonon scattering and with one isotope of each element, but is held at 0.47 W/(m K).", "By the fitted force constants, the lowest optical mode at Γ is 156 cm⁻¹, moving the atoms mostly along b, with 65% of its kinetic energy on Ge, 18% on N (10% on N1) and 18% on Na; and the lowest mode of the waves that double the cell, at the zone-boundary point q = (1, 0, 0), is 67 cm⁻¹, with 62% of its kinetic energy on Ge, 25% on N (22% on N2) and 13% on Na. A mode can be low because its atoms are heavy, so these shares needn't show which atom is held most loosely.", "A separate calculation of its harmonic spectrum, by frozen waves, found no imaginary mode at its own wavevectors."]}, "run_times": {"this_property": ["Drawing of randomly displaced supercells: 2 s on 4 vCPUs (Intel Xeon).", "r²SCAN single point, 82 runs: from 12 s (36 atoms, 9 k-points) to 32 s (60 atoms, 6 k-points) on 4 vCPUs (AMD EPYC), summing to 27 min.", "r²SCAN single point, 40 runs: from 8 s (48 atoms, 12 k-points) to 16 s (60 atoms, 12 k-points) on 16 vCPUs (AMD EPYC), summing to 6.8 min.", "r²SCAN DFPT permittivity and Born charges with their ground state (12 atoms, 72 k-points, further k-points of its own for the field's response): 17 s on 4 vCPUs (Intel Xeon 6975P-C).", "phono3py and FourPhonon, phonon Boltzmann transport with three-phonon scattering and randomly sampled four-phonon processes, after a fit of force constants to given forces (12 atoms, 810 three-phonon q-points): 3.9 min on 16 vCPUs (Intel Xeon).", "Together these used 4.7 vCPU-hours."]}}